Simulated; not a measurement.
{"formula": "Rh8PdPt2", "space_group": "C2/m", "property": "orbital make-up of the electronic states", "method": {"name": "r²SCAN, with Löwdin's projections of the states", "program": "our DFT code", "known_error": "In our tests on 61 crystals, our DFT code and VASP agreed within 0.05 eV on a centre and 1 point on a share nine times in ten, but another choice of orbitals often changes a share by 10 to 60% of itself, and typically moves a centre by 0.1 eV, or by 0.3 for an early metal's d and 0.7 for a metal's p."}, "notes": ["Our DFT code projects the states on free atoms' orbitals, made orthogonal by Löwdin's method, and our own script averages over energy, so counts and shares are approximate.", "A shell's centre is the mean energy of the middle 80% of its filled states, over all its element's atoms, and its marks are the means around their 10% and 90% points. Its count includes its share of the bonds, so a formally empty shell has one too.", "Energies are from the Fermi level, and states are counted down to −12 eV. A shell may have gaps between its marks, so its centre is a mean and needn't be a level. Weight in a distant band can pull a mark far out, and the centre too.", "Densities of states are of both spins, and are converged to about 5%, except beside narrow peaks and in dips. Those at the Fermi level are averaged over about 0.1 eV, so beside a steep edge they take in its tail.", "The rest of the states lies in shells that aren't named, such as most elements' outer s, or in no orbital, as between the atoms. Most metals' empty p shells aren't projected on, so their neighbours' counts and shares take in part of that weight.", "These states are calculated without spin–orbit coupling, which would split Pt 5d."], "structure": {"cell": {"a": 13.825, "b": 3.834, "c": 6.071, "beta": 105.35}, "sites": [["Rh", "4i", 0.0892, 0, 0.4588], ["Rh", "4i", 0.1816, 0, 0.907], ["Rh", "4i", 0.3643, 0, 0.8211], ["Rh", "4i", 0.4559, 0, 0.276], ["Pd", "2a", 0, 0, 0], ["Pt", "4i", 0.2721, 0, 0.3595]], "relaxed_in": "r²SCAN", "starting_structure": "a calculated one from the Alexandria database"}, "values": {"filled_shells": {"Rh 4d": {"electrons_per_atom": 8.2, "centre_eV": -2.98, "lower_mark_eV": -5.6, "upper_mark_eV": -0.6}, "Pd 4d": {"electrons_per_atom": 9.1, "centre_eV": -3.52, "lower_mark_eV": -5.5, "upper_mark_eV": -1.1}, "Pt 5d": {"electrons_per_atom": 8.8, "centre_eV": -3.97, "lower_mark_eV": -6.1, "upper_mark_eV": -1.1}}, "states_at_the_fermi_level_per_eV_per_atom": 1.46, "mean_states_per_eV_per_atom_in_ranges_from_the_fermi_level": {"−1.5 to 0 eV": 1.26, "−0.3 to 0 eV": 1.3, "0 to 0.3 eV": 1.75, "0 to 1.5 eV": 0.93}, "shares_at_the_fermi_level_percent": {"Rh 4d": 77, "Pt 5d": 12, "Pd 4d": 6, "the rest": 4}, "states_at_the_fermi_level_per_eV_per_atom_of_its_element": {"Rh 4d": 1.55, "Pd 4d": 1.04, "Pt 5d": 1.0}}, "ground_state": {"method": "r²SCAN", "program": "our DFT code", "energy_above_hull_meV_per_atom": 32, "magnetic_order": "none"}, "notes_on_the_results": {"notes": ["Within 1.5 eV of the Fermi level the density of states, per eV and atom and averaged over about 0.1 eV, is highest (1.92) at +0.30 eV. Within 1.5 eV of the Fermi level it is lowest (0.20) at +1.15 eV."]}, "run_times": {"this_property": ["Our DFT code, r²SCAN single point with density of states (11 atoms, 600 k-points, 3,564-point k-mesh for the density of states): 2.8 min on 16 vCPUs (Intel Xeon)."]}}